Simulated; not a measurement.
{"film": "amorphous In–Zn oxide (In:Zn = 1:1)", "defect": "one added H", "series": "Added H atoms in amorphous In–Zn oxide (In:Zn = 1:1), from site to site", "method": "Plane-wave PAW DFT in our DFT code, at the one k-point (¼, ¼, ¼) and at the film's own fixed lattice. r²SCAN found the structures, with the middle of a smooth cutoff at 330 eV in the searches and then at 540 eV. HSE06, DD-PBE0 and HISS are single points at those structures, at 510 eV. DD-PBE0 has 1/ε∞ = 0.248 of exact exchange, by the film's calculated ε∞, and HISS is a double range-separated hybrid. An even number of electrons was relaxed without spin, and then tested for a lower magnetic state in r²SCAN, but in the hybrids only at saddles with a narrow gap. \"HSE06, relaxed\" is no single point, but has each structure converged again in HSE06. At each charge DFT relaxed starting structures about the site, and for a full shell that stayed there a learned potential proposed more. The lowest form at the site was taken, which needn't be the lowest in the cell. Where hops were searched, it then settled, step by step, into any lower minimum that it reaches with its electrons kept, either over less than 0.2 eV or, if that minimum is no hop away, by a way no higher than its lowest hop. Values are for the settled form unless they say otherwise. H was searched throughout one sphere, of radius 3.5 Å about an O, so its forms lie at different places. At +1 it's a hydroxyl. At −1 it was searched as H⁻ on metal, and separately as a hydroxyl beside two electrons that metals trap within 4.2 Å of the H, and a level takes the lower of those in each method unless it says otherwise. That second search mostly began by drawing two metals together as the O between them made way. It had no learned potential, hops or settling, so how fast its form arises is unknown, and charge 0 wasn't started from it. A formation energy has the Fermi level at the conduction edge, counts O from ½O₂ and H from ½H₂ at rest, and has Kumagai and Oba's correction for a charge's images. A level (q/q′) is the Fermi level at which those charges tie. Levels are counted from the same method's conduction edge in the perfect cell, with its atoms at rest, so a negative one is in the gap and a positive one in the band. That edge is at Γ, from a 2×2×2 mesh. Electrons that spread over more than a quarter of the atoms are the band's, and give no value. Atoms' shares and charges, lengths and harmonic wavenumbers are r²SCAN's. A free energy adds the ideal gas and three modes for each atom that comes or goes, and no other change in the film's vibrations or edges. To see whether the glass itself had relaxed, each full shell's form was undone, with any missing O put back in the best of up to 25 holes. A form one hop away wasn't, and may include such a gain. It's the end of one of the lowest few hops, and others may end lower. In, Ga and Zn count as bonded to O within 2.65, 2.35 and 2.5 Å, and to H within 2.45, 2.2 and 2.25. A bond to O is broken or made if it passes that by 0.15 Å on both sides. Coordinates are in Å from the O, the vacant site, the H or the middle of two H.", "film's_making": "The film is modelled by 7 cubic, periodic and stoichiometric cells of 162 atoms, with no surface and no hydrogen of their own. A learned potential cooled each from a melt, at 10 K/ps from 1,900 to 700 K, at no pressure. 5 more of this film's cells were dropped for beginning to crystallise. r²SCAN relaxed the cells to zero pressure, though a cube keeps a shear stress of about 1 GPa, and aged them: it put a vacancy (neutral, and +2) or a proton at each O, or a hydride beside each metal atom, relaxed, undid that and relaxed again, and kept any form that was over 0.04 eV lower with no O–O or metal–metal bond. A wider search can still find lower ones. A sputtered or ALD film isn't made so, and its structure may differ.", "known_errors": "At 34 sites r²SCAN's search was repeated with twice the effort and another seed. Of their 60 forms, 49 kept their energy within 0.05 eV. Seven came out lower, by up to 0.4 eV (about 30% of r²SCAN's gap), and four higher, by up to 0.75. Forms in five compositions were relaxed again in cells eight times as large, in r²SCAN at the lower cutoff and with no new search. Some bare vacancies then gave their electrons to the band, and fell by 0.4 to 1.5 eV (30% of r²SCAN's gap or more), so the small cell can hold forms that a film wouldn't. They were all three neutral ones whose filled level lay within 0.3 eV of the conduction edge, three of 13 from there to 0.7, and seven of nine at +1 within 0.6, but none of 13 deeper forms. With electrons kept at the defect, 39 levels moved by 0.05 eV (root mean square; 4% of that gap), and 81 formation energies by 0.06, but 20 others, in which more than five atoms move over 0.5 Å, by 0.18 (15%). At the same structures, 16 r²SCAN levels differed in VASP by 0.04 eV, and 40 formation energies by 0.07 (root mean squares; 3 and 5% of the gap). From each method's conduction edge, 29 levels lay on average 0.57 eV higher in r²SCAN than in the RPA with G₀W₀'s edge, and 0.40 higher in HSE06 (19 and 14% of G₀W₀'s gap). DD-PBE0's and HISS's differed from the RPA's by 2 and 5% of it (root mean squares), though their gaps are 17% wider. Those tests were made before the hydroxyl was searched at −1. With about twice the starts its energy stayed within 0.05 eV at 17 of 24 sites, fell at six, by up to 0.3 eV (about 25% of r²SCAN's gap), and rose at one, by 0.4. A site then also starts from the whole cell's other minima, which lowered about one in eight, by a median of 0.3 eV and up to 1.2. Others may be missed by as much. In cells eight times as large, 20 forms with two electrons trapped beside one H were relaxed again too. Five of the nine whose filled level lay over r²SCAN's conduction edge or within 0.3 eV of it gave them to the band, but none of 11 deeper ones. With their electrons kept, their levels moved by 0.05 eV (root mean square; 3% of r²SCAN's gap). With the hydroxyl, 13 r²SCAN levels differed in VASP by 0.02 eV (2% of the gap), and 11 lay on average 0.57 eV over the RPA's, HSE06's 0.36 over, DD-PBE0's 0.04 under and HISS's 0.06 over (19, 12, 1 and 2% of G₀W₀'s gap). The correction for images puts its whole charge at the H, which by a model of two point charges lowers its level by about 0.02 eV.", "lab_check": "We found no measured thermodynamic level or formation energy of this defect in an amorphous film, so those and their trends with composition are unchecked. r²SCAN and HSE06 make H a shallow donor in crystalline ZnO, In₂O₃ and β-Ga₂O₃, as H or muonium is observed to be, while DD-PBE0 and HISS put its (+1/−1) level 0.3 eV under β-Ga₂O₃'s conduction edge. In dense amorphous InGaZnO₄ each method makes the lowest H⁺ stabler than the lowest H⁻ up to the conduction edge, in all eight cells, and in HSE06 no neutral atom was stable at any of 58 sites, as measured carriers and muons imply. A hydroxyl beside two trapped electrons, which was searched after that check, is stabler than the cell's lowest H⁺ at the edge in one of them in DD-PBE0 and HISS, and in none in r²SCAN or HSE06. With no bar set, H⁻'s filled level there (at the 50 or so sites where it stood out from the valence band) was on average 27% shallower in HSE06 than a measured state that grows with H but may be OH's, and 3 to 6% deeper in HISS and DD-PBE0. Five of hydrogen's harmonic wavenumbers in crystalline ZnO and In₂O₃ were 5.3% from measured ones in r²SCAN (root mean square, with the stretches' anharmonicity taken out), which just misses our bar of 5%. HSE06's gap of amorphous InGaZnO₄ is 21% under measured ones, and DD-PBE0's and HISS's are 8 to 9% over.", "cell": {"atoms": "In36 Zn36 O90", "side_Å": 12.68, "film's_density_g/cm³": 6.32}, "site": "cell 3, site 123, an O that was chosen at random, apart from its cell's others", "cell's_gap_eV": {"r²SCAN": 0.83, "HSE06": 1.87, "DD-PBE0": 2.53, "HISS": 2.76, "HSE06, relaxed": 1.94}, "calculated_static_permittivity_in_the_correction": 14.6, "charges": [{"charge": "+1", "starting_structures": "54, of which 12 went to another place or bonding", "hydrogen_is": "a hydroxyl", "hydrogen": [{"nearest_O_Å": 1.024, "next_O_Å": 1.47, "between_those_O_Å": 2.49, "nearest_O's_metals": "Zn at 1.97 Å (4 O), Zn at 2.06 Å (4 O), Zn at 2.46 Å (5 O)", "Bader_charge_e": 0.61}], "from_the_chosen_site_Å": 3.34, "film's_change": {"furthest_move": "Zn by 0.48 Å", "bonds_broken": "1 In–O and 2 Zn–O"}, "atoms_within_3.5_Å_xyz": "H 0.00 0.00 0.00; O -0.22 -0.35 -0.94; O 0.44 0.56 1.28; Zn -1.57 -1.59 -0.24; Zn -0.46 1.58 -1.62; In 2.35 -0.15 0.57; Zn 0.63 2.50 0.98; O 1.67 -2.16 0.64; O -2.26 -0.92 1.47; In -0.73 -0.02 2.83; Zn 0.83 -2.56 -1.19; O 2.38 1.90 -0.05; O 1.07 1.37 -2.80; O -0.28 3.25 -0.64", "H's_wavenumbers_cm⁻¹": [2534, 1271, 1169], "formation_energy_eV": {"r²SCAN": -1.36, "HSE06": -1.31, "DD-PBE0": -1.02, "HISS": -1.15, "HSE06, relaxed": -1.27}, "of_which_the_images'_correction_in_r²SCAN_eV": 0.1, "to_add_for_a_free_energy_eV": {"for its H, against 0.05 bar of H₂": {"100 °C": 0.43}}}, {"charge": "0", "searched_without": "any start from the hydroxyl beside trapped electrons, which with one electron may be a form too, and the lowest", "starting_structures": "2, of which 1 gave electrons to the conduction band", "hydrogen_is": "H on metal", "hydrogen": [{"nearest_O_Å": 2.3, "its_metals": "Zn at 1.74 Å (4 O), Zn at 1.76 Å (4 O)", "Bader_charge_e": -0.22}], "from_the_chosen_site_Å": 3.53, "film's_change": {"furthest_move": "Zn by 0.15 Å"}, "formation_energy_eV": {"r²SCAN": 1.8, "HSE06": 2.2, "DD-PBE0": 2.2, "HISS": 2.36}}, {"charge": "−1", "searched_as": "H⁻ on metal", "starting_structures": "45, of which 3 went to another place or bonding and 19 gave electrons to the conduction band", "hydrogen_is": "H on metal", "hydrogen": [{"nearest_O_Å": 2.466, "its_metals": "Zn at 1.65 Å (4 O), Zn at 1.81 Å (4 O)", "Bader_charge_e": -0.46}], "from_the_chosen_site_Å": 3.32, "film's_change": {"furthest_move": "Zn by 0.30 Å"}, "atoms_within_3.5_Å_xyz": "H 0.00 0.00 0.00; Zn -0.89 -1.22 0.67; Zn -0.13 1.41 -1.13; O -0.40 2.34 0.65; O 0.99 0.17 -2.25; O -0.25 -2.57 -0.75; O -1.35 -0.25 2.40; In 0.05 1.30 2.51; Zn 2.63 0.15 -1.19; O 0.76 -2.25 1.72; Zn 1.60 -2.67 -0.01; In 0.00 -1.63 -2.66; O -2.11 1.72 -1.58; O -3.03 -1.01 0.35; O 2.66 1.96 -0.40", "H's_wavenumbers_cm⁻¹": [1605, 781, 519], "highest_filled_Kohn–Sham_level_with_over_8%_on_H,_where_near_or_over_the_valence_edge_eV": {"r²SCAN": -0.34, "HSE06": -1.2, "DD-PBE0": -1.86, "HISS": -1.95, "HSE06, relaxed": -1.33}, "formation_energy_eV": {"r²SCAN": 1.46, "HSE06": 1.38, "DD-PBE0": 1.08, "HISS": 1.0, "HSE06, relaxed": 1.32}, "of_which_the_images'_correction_in_r²SCAN_eV": 0.11, "to_add_for_a_free_energy_eV": {"for its H, against 0.05 bar of H₂": {"100 °C": 0.29, "250 °C": 0.41}}}, {"charge": "−1", "searched_as": "a hydroxyl beside two trapped electrons", "starting_structures": "97, of which 72 gave electrons to the conduction band, 6 went to another place or bonding and 4 trapped their charge elsewhere in the film", "hydrogen_is": "a hydroxyl", "hydrogen": [{"nearest_O_Å": 0.993, "next_O_Å": 1.67, "between_those_O_Å": 2.63, "nearest_O's_metals": "Zn at 2.02 Å (4 O), In at 2.19 Å (6 O)", "Bader_charge_e": 0.6}], "trapped_electrons": {"of_the_highest_filled_level": "In with 3 O has 28% (and gains 0.88 e), In with 4 O has 7% (and gains 0.22 e)", "closest_of_those_metals": "In–In at 2.93 Å, against 3.15 in the perfect film"}, "from_the_chosen_site_Å": 3.04, "film's_change": {"furthest_move": "O by 2.26 Å", "move_over_0.5_Å": "3 O and 1 Zn", "bonds_broken": "3 In–O and 2 Zn–O", "bonds_made": "1 In–O and 1 Zn–O"}, "atoms_within_3.5_Å_xyz": "H 0.00 0.00 0.00; O -0.89 0.35 -0.27; O 1.52 -0.15 0.68; Zn 0.92 0.75 -2.22; Zn 0.05 -2.15 -1.32; Zn 1.85 1.76 0.33; In 0.63 -0.96 2.33; In -1.55 1.63 1.38; O 1.59 -1.18 -1.79; Zn -2.65 -0.64 -0.39; O 1.01 2.50 -1.36; O -1.81 -1.97 -1.59; O 0.29 2.78 1.40; O -0.81 0.41 3.06; O -0.81 0.78 -3.16; O -3.07 0.10 1.40; In 3.30 -0.89 -0.29", "H's_wavenumbers_cm⁻¹": [3095, 1025, 914], "trapped_electrons'_Kohn–Sham_level_eV": {"r²SCAN": -0.34, "HSE06": -0.91, "DD-PBE0": -1.54, "HISS": -1.45, "HSE06, relaxed": -0.9}, "formation_energy_eV": {"r²SCAN": 1.23, "HSE06": 0.98, "DD-PBE0": 0.68, "HISS": 0.64, "HSE06, relaxed": 0.95}, "of_which_the_images'_correction_in_r²SCAN_eV": 0.08, "to_add_for_a_free_energy_eV": {"for its H, against 0.05 bar of H₂": {"100 °C": 0.43}}, "relaxed_at_+1,_in_r²SCAN_at_the_lower_cutoff": {"over_the_form_given_at_+1_eV": 1.64, "film's_furthest_atom_from_its_first_place_Å": 1.5}}], "level_(+1/−1)_from_the_conduction_edge_eV": {"r²SCAN": 1.29, "HSE06": 1.15, "DD-PBE0": 0.85, "HISS": 0.89, "HSE06, relaxed": 1.11}, "that_level_with_each_form_at_−1_eV": {"searched as H⁻ on metal": {"r²SCAN": 1.41, "HSE06": 1.35, "DD-PBE0": 1.05, "HISS": 1.07, "HSE06, relaxed": 1.3}, "searched as a hydroxyl beside two trapped electrons": {"r²SCAN": 1.29, "HSE06": 1.15, "DD-PBE0": 0.85, "HISS": 0.89, "HSE06, relaxed": 1.11}}, "stable_charge_at_the_conduction_edge,_before_any_hop": {"r²SCAN": "+1", "HSE06": "+1", "DD-PBE0": "+1", "HISS": "+1", "HSE06, relaxed": "+1"}, "those_methods_agree_on_it": true, "notes": ["At charge 0, in relaxed HSE06, the electrons lie in the conduction band, so there is no value.", "At charge 0, the program warns of gap_may_close in relaxed HSE06.", "At charge 0, relaxing in HSE06 led to another structure, with a move of 3.0 Å, so that has no value."], "note_on_the_runs": "A run of rough relaxations has up to four, with the time of all and the steps of the longest.", "run_times": ["rough r²SCAN relaxations of a search, in our DFT code, 31 runs (162 to 163 atoms): 57 to 967 s each on 8 vCPUs (AMD EPYC, Intel Xeon).", "relaxations with a learned potential, and not DFT, 2 runs (163 atoms): 6 to 7 s each on one shared H100.", "r²SCAN relaxation and single point, in our DFT code, 6 runs (162 to 163 atoms): 190 to 349 s each on 8 vCPUs (AMD EPYC, Intel Xeon).", "single points in HSE06, DD-PBE0, HISS, with the search for lower states, in our DFT code, 4 runs (162 to 163 atoms): 35 to 138 s each on one H200.", "HSE06 relaxation and single point, in our DFT code, 4 runs (162 to 163 atoms): 19 to 55 s each on one H200.", "r²SCAN force constants by finite differences, in our DFT code, 3 runs (163 atoms): 287 to 398 s each on 8 vCPUs (AMD EPYC).", "the molecule H₂ in each method, in our DFT code (2 atoms): 56 s on one H200.", "rough r²SCAN relaxations of a search, in our DFT code, 27 runs (162 to 163 atoms): 160 to 2,065 s each on 4 vCPUs (AMD EPYC, Intel Xeon).", "single points in HSE06, DD-PBE0, HISS, with the search for lower states, in our DFT code (163 atoms): 56 s on one H100.", "HSE06 relaxation and single point, in our DFT code (163 atoms): 26 s on one H100.", "single points in r²SCAN, HSE06, DD-PBE0, HISS, with the search for lower states, in our DFT code (162 atoms): 109 s on one H200.", "single points in HSE06, with the search for lower states, in our DFT code (162 atoms): 41 s on one H200."]}